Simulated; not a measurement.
{"material": "Mo(110) on HfC(001) (rock salt structure)", "family": "metal films on conducting carbides and nitrides", "design": {"metal": "Mo(110)", "substrate": "HfC(001)"}, "interface": "Mo(110) on HfC(001) (rock salt structure)", "metal_structure": "bcc", "model": "A clean film on a clean face, at 0 K. It is strained to a common cell with at least six of its atoms to a layer, and never to a smaller one or a multiple of that, even where the two lattices match, so it usually meets the face at many different sites. The work of adhesion is the work to part them, or twice the metal's surface energy if that is less. The contact angle follows from it by the Young–Dupré equation.", "method": "r²SCAN+rVV10 with PAW at 450 eV, in the DFT code. The learned potential PET-MAD searched for the face's reconstruction and the film's placing, and DFT relaxed the lowest that it found, with the ceramic's lower half held and the film's outer layers rigid. There is no dipole correction. Each material's crystal and surface energy, and an insulator's band edges, were calculated once beforehand, and aren't among this design's timed runs.", "check_against_measurements": {"summary": "The work of adhesion was compared with published wetting, mostly read at second hand (Samsonov 1980, Xiao 1996, Nicholas 1998, Frage 2002, and others). Nearly all is of liquid drops, whose works were divided by 0.78, the median ratio of the liquids' measured tensions to the calculated surface energies. Only six pairs on these crystals were scored, too few for a verdict. Changes between Ag, Cu, Co and Ni on TiN were 0.89 J/m² off, against 1.68 for predicting none. The one change of substrate was 2.7 J/m² off, against a single doubtful angle for Co on ZrN, so the least change is supported only for a change of metal. On TiN and TiC, Ag, Cu, Co and Sn came out 0.5 to 1.2 J/m² too high. Pairs that reacted in the laboratory or were disputed were left out, though some are allowed here, such as Co on TiC. The angle was not scored, and the height is unchecked. Those six are all on the rock salt structure. Two that were found later, Cu on Mo₂C and Ag on Ti₂SnC, were missed by 0.1 and 0.2 J/m². The second was calculated to wet fully, so its value is just twice silver's surface energy. The other structures are unchecked, as are films of Sb, Bi and compounds.", "properties": {"work of adhesion": {"bar": "missed, with an error in a change of 1.30 J/m² where at most 0.45 was allowed, on 4 independent changes where 8 were needed", "least_change_taken_as_resolved": "1.5 J/m²"}}}, "work_of_adhesion_J_per_m2": 3.44, "work_to_part_J_per_m2": 3.44, "work_to_part_before_sides_relax_J_per_m2": 4.37, "work_to_part_by_PET_MAD_J_per_m2": 2.93, "given_back_as_sides_relax_J_per_m2": {"film": 0.39, "ceramic": 0.54}, "contact_angle_degrees": 89, "metal_surface_energy_J_per_m2": 3.37, "ceramic_surface_energy_mean_of_both_faces_J_per_m2": 2.18, "first_layer_above_highest_ceramic_atom_angstrom": 1.77, "first_layer_to_nearest_ceramic_atom": {"Mo–C": {"least_angstrom": 2.21, "mean_angstrom": 2.36, "film_atoms": 6, "film_atoms_near_the_least": 6, "near_means_within_angstrom": 0.35}, "Mo–Hf": {"least_angstrom": 2.69, "mean_angstrom": 2.86, "film_atoms": 6, "film_atoms_near_the_least": 5, "near_means_within_angstrom": 0.35}}, "in_the_top_angstrom_of_a_cell_of_the_bare_face": "1 C and 1 Hf", "area_angstrom2": 42.9, "film_principal_strains": [0.0415, -0.018], "angle_as_laid_between_film_shortest_in_plane_bond_and_face_shortest_repeat_degrees": 11.3, "k_mesh": [6, 3, 1], "structure_relaxed_by_PET_MAD": {"cell_angstrom": [[3.274, 3.274, 0.0], [-6.548, 6.548, 0.0], [0.0, 0.0, 26.893]], "elements": ["C", "C", "C", "C", "Hf", "Hf", "Hf", "Hf", "C", "C", "C", "C", "Hf", "Hf", "Hf", "Hf", "C", "C", "C", "C", "Hf", "Hf", "Hf", "Hf", "C", "C", "C", "C", "Hf", "Hf", "Hf", "Hf", "Mo", "Mo", "Mo", "Mo", "Mo", "Mo", "Mo", "Mo", "Mo", "Mo", "Mo", "Mo", "Mo", "Mo", "Mo", "Mo", "Mo", "Mo", "Mo", "Mo", "Mo", "Mo", "Mo", "Mo"], "positions_angstrom": [[-1.637, 4.911, 5.5], [-1.637, 8.185, 5.5], [-4.911, 8.185, 5.5], [1.637, 4.911, 5.5], [-3.274, 3.274, 5.581], [-3.274, 6.548, 5.581], [-0.0, 0.0, 5.581], [0.0, 3.274, 5.581], [-3.274, 3.274, 7.819], [-3.274, 6.548, 7.819], [0.0, 0.0, 7.819], [-0.0, 3.274, 7.819], [-1.637, 4.911, 7.819], [-1.637, 8.185, 7.819], [1.637, 1.637, 7.819], [1.637, 4.911, 7.819], [-1.642, 4.891, 10.099], [-4.937, 4.917, 10.121], [1.645, 1.655, 10.174], [-1.612, 1.631, 10.145], [-3.286, 3.266, 10.104], [-3.284, 6.542, 10.122], [0.011, 0.015, 10.059], [0.018, 3.283, 10.117], [-0.073, 6.501, 12.411], [-3.301, 6.478, 12.466], [3.265, 3.313, 13.031], [0.018, 3.298, 12.695], [-1.685, 4.891, 12.31], [-4.894, 4.844, 12.336], [-4.83, 8.202, 12.4], [-1.655, 1.722, 12.357], [1.537, 3.837, 14.787], [2.231, 6.811, 14.782], [-0.333, 6.448, 14.57], [0.07, 9.212, 14.63], [-2.824, 8.48, 14.844], [4.134, 4.473, 14.93], [2.629, 2.91, 17.003], [3.163, 5.679, 16.976], [0.513, 5.178, 16.918], [1.102, 7.955, 16.905], [-1.617, 7.372, 16.927], [-1.136, 10.053, 16.948], [1.593, 4.067, 19.171], [2.139, 6.795, 19.171], [-0.589, 6.25, 19.171], [-0.044, 8.978, 19.171], [-2.772, 8.432, 19.171], [4.322, 4.613, 19.171], [2.685, 2.976, 21.393], [3.23, 5.704, 21.393], [0.502, 5.158, 21.393], [1.048, 7.887, 21.393], [-1.681, 7.341, 21.393], [-1.135, 10.07, 21.393]]}, "structure_relaxed_by_DFT": {"cell_angstrom": [[3.274, 3.274, 0.0], [-6.548, 6.548, 0.0], [0.0, 0.0, 26.893]], "elements": ["C", "C", "C", "C", "Hf", "Hf", "Hf", "Hf", "C", "C", "C", "C", "Hf", "Hf", "Hf", "Hf", "C", "C", "C", "C", "Hf", "Hf", "Hf", "Hf", "C", "C", "C", "C", "Hf", "Hf", "Hf", "Hf", "Mo", "Mo", "Mo", "Mo", "Mo", "Mo", "Mo", "Mo", "Mo", "Mo", "Mo", "Mo", "Mo", "Mo", "Mo", "Mo", "Mo", "Mo", "Mo", "Mo", "Mo", "Mo", "Mo", "Mo"], "positions_angstrom": [[-1.637, 4.911, 5.5], [-1.637, 8.185, 5.5], [-4.911, 8.185, 5.5], [1.637, 4.911, 5.5], [-3.274, 3.274, 5.581], [-3.274, 6.548, 5.581], [0.0, 0.0, 5.581], [0.0, 3.274, 5.581], [-3.274, 3.274, 7.819], [-3.274, 6.548, 7.819], [0.0, 0.0, 7.819], [0.0, 3.274, 7.819], [-1.637, 4.911, 7.819], [-1.637, 8.185, 7.819], [1.637, 1.637, 7.819], [1.637, 4.911, 7.819], [-1.641, 4.893, 10.1], [-4.937, 4.92, 10.121], [1.639, 1.65, 10.16], [-1.613, 1.631, 10.137], [-3.283, 3.264, 10.102], [-3.288, 6.545, 10.119], [0.008, 0.012, 10.054], [0.016, 3.275, 10.104], [-0.072, 6.506, 12.423], [-3.301, 6.473, 12.466], [3.271, 3.317, 13.01], [0.014, 3.308, 12.665], [-1.684, 4.879, 12.321], [-4.908, 4.84, 12.352], [-4.837, 8.207, 12.408], [-1.655, 1.712, 12.362], [1.532, 3.84, 14.796], [2.214, 6.807, 14.816], [-0.362, 6.439, 14.609], [0.063, 9.22, 14.654], [-2.848, 8.498, 14.879], [4.121, 4.497, 14.935], [2.626, 2.923, 17.022], [3.16, 5.687, 17.0], [0.5, 5.174, 16.95], [1.09, 7.953, 16.935], [-1.632, 7.377, 16.954], [-1.135, 10.062, 16.98], [1.588, 4.074, 19.167], [2.134, 6.803, 19.167], [-0.594, 6.257, 19.167], [-0.049, 8.985, 19.167], [-2.777, 8.44, 19.167], [4.317, 4.62, 19.167], [2.68, 2.983, 21.389], [3.225, 5.711, 21.389], [0.497, 5.166, 21.389], [1.042, 7.894, 21.389], [-1.686, 7.348, 21.389], [-1.14, 10.077, 21.389]]}, "notes_on_the_results": {"warnings": ["The ceramic's top, from which the height is taken, is at its highest C, and 0.56 Å above the bare face's. Of the atoms in its outer 1 Å, 2 of 4 C have risen by 0.22 to 0.57 Å. The rest have kept their heights within 0.1 Å."]}, "run_times": ["search of a film's placings with PET-MAD (56 atoms): 51 s on 16 vCPUs (AMD EPYC).", "r²SCAN+rVV10 relaxation of a slab, 5 runs (24 to 56 atoms): 34 to 194 s each on 16 vCPUs (AMD EPYC)."]}